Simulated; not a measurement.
{"formula": "Sc5Mn", "space_group": "C2/m", "property": "Bader charges", "method": {"name": "r²SCAN, with Bader's analysis of the density", "program": "our DFT code", "known_error": "In our tests on over 100 crystals, our DFT code's and VASP's mean charges of an element differed by 0.01 e in the median, and by about 0.3 e at most, in perchlorates, where our DFT code's match a calculation with all the electrons."}, "notes": ["Sites are numbered by element in the order of the structure's list, and are given only where an element's atoms differ by 0.05 e or more.", "A Bader charge is not an oxidation state: in a salt it's usually smaller, and in an alloy it also counts how the atoms share the space.", "Our own script averages the atoms' charges, and gives any maximum of the density on a bond between two like atoms of a non-metal or metalloid to those atoms.", "Electrons between the atoms, as in an electride, count as an atom's unless the density has a maximum there.", "The remaining notes are on the crystal's structure and ground state.", "r²SCAN can give a metal moments that are too large, or that the real one lacks, and can choose the wrong order."], "structure": {"cell": {"a": 11.254, "b": 3.49, "c": 7.518, "beta": 110.18}, "sites": [["Sc", "2a", 0, 0, 0], ["Sc", "4i", 0.3327, 0, 0.1905], ["Sc", "4i", 0.3543, 0, 0.6459], ["Mn", "2c", 0, 0, 0.5]], "relaxed_in": "r²SCAN", "starting_structure": "a calculated one from the Alexandria database"}, "values": {"mean_charges_e": {"Sc": 0.55, "Mn": -2.43}, "charges_of_unlike_sites_e": {"Sc1": 0.11, "Sc2": 0.76, "Sc3": 0.57}, "mean_basin_volumes_Å3": {"Sc": 20.1, "Mn": 35.3}, "electrons_outside_the_atoms_per_formula_unit": 0.32}, "ground_state": {"method": "r²SCAN", "program": "our DFT code", "energy_above_hull_meV_per_atom": 58, "magnetic_order": "antiferromagnetic"}, "notes_on_the_results": {"notes": ["The density has maxima away from the nuclei, whose 0.32 electrons per formula unit belong to no atom."]}, "run_times": {"this_property": ["Our DFT code, r²SCAN single point with Bader charges (12 atoms, 400 k-points, spin-polarised): 2.0 min on 16 vCPUs (Intel Xeon)."]}}